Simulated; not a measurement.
{"formula": "CdSiO3", "space_group": "P2_1/c", "property": "relaxed structure and ground state", "method": {"name": "r²SCANh", "program": "dft", "in_general": "The crystal is relaxed with density functional theory in a plane-wave PAW code, using r²SCANh, a hybrid of r²SCAN with a tenth of exact exchange, with spin. DFT starts from a learned potential's guess (PET-MAD or PET-OMat) where that lies near the starting structure, and from the starting structure too where the guess goes far. A few collinear magnetic orders are tried wherever a moment survives, and the relaxation keeps the starting symmetry unless such an order lowers it. All this is at 0 K, for perfectly ordered crystals, without zero-point energy, spin–orbit coupling, a Hubbard U or long-range dispersion forces. Here r²SCAN relaxes each crystal first and searches its magnetic orders. r²SCANh then relaxes it again on a coarser k-mesh, and its energy is corrected to the usual mesh by the change that r²SCAN shows between the two. That leaves an error of about 2 meV per atom in an insulator, and up to 20 in a metal. Where both functionals give a crystal no moments and a gap of over 0.15 eV, and r²SCAN shows that the coarser mesh displaces its structure, that is corrected in the same way."}, "structure": {"cell": {"a": 6.961, "b": 7.262, "c": 15.055, "beta": 94.86}, "sites": [["Cd", "4e", 0.0126, 0.1242, 0.2486], ["Cd", "4e", 0.2505, 0.6282, 0.5996], ["Cd", "4e", 0.2538, 0.1202, 0.6017], ["Si", "4e", 0.2385, 0.1614, 0.91], ["Si", "4e", 0.2393, 0.5892, 0.9103], ["Si", "4e", 0.4535, 0.6238, 0.3014], ["O", "4e", 0.0426, 0.1235, 0.8464], ["O", "4e", 0.0419, 0.6294, 0.8487], ["O", "4e", 0.2265, 0.1198, 0.0131], ["O", "4e", 0.2312, 0.6289, 0.0144], ["O", "4e", 0.2975, 0.1243, 0.4002], ["O", "4e", 0.3046, 0.6241, 0.2139], ["O", "4e", 0.3175, 0.1254, 0.2044], ["O", "4e", 0.415, 0.6979, 0.8664], ["O", "4e", 0.4155, 0.0547, 0.8657]], "relaxed_in": "r²SCANh", "starting_structure": "a measured one from the Crystallography Open Database", "before_relaxation": {"space_group": "P2_1/c", "cell": {"a": 6.946, "b": 7.256, "c": 15.07, "beta": 94.79}, "sites": [["Cd", "4e", 0.0123, 0.1239, 0.2485], ["Cd", "4e", 0.2496, 0.6279, 0.5987], ["Cd", "4e", 0.2537, 0.1199, 0.6015], ["Si", "4e", 0.2385, 0.1612, 0.9101], ["Si", "4e", 0.2394, 0.5902, 0.9106], ["Si", "4e", 0.4539, 0.6233, 0.3014], ["O", "4e", 0.0431, 0.1232, 0.8463], ["O", "4e", 0.0428, 0.6305, 0.8491], ["O", "4e", 0.2259, 0.1201, 0.0132], ["O", "4e", 0.2314, 0.6289, 0.0148], ["O", "4e", 0.2977, 0.1239, 0.4004], ["O", "4e", 0.3046, 0.6241, 0.2141], ["O", "4e", 0.3173, 0.1255, 0.2045], ["O", "4e", 0.4158, 0.6982, 0.8667], ["O", "4e", 0.4167, 0.0551, 0.8659]]}}, "values": {"volume_Å3_per_atom": 12.64, "density_g_per_cm3": 4.95, "formation_energy_eV_per_atom": -2.388, "band_gap_eV": 4.23, "least_direct_gap_eV": 4.28, "magnetic_order": "none"}, "measured": ["Measured at an unlisted temperature: a = 6.946 Å, b = 7.256 Å, c = 15.070 Å and β = 94.79° (Weil, Acta Crystallographica E, 2005; COD 2206022). The relaxed volume is 0.2% larger. In the measured cell, the relaxed fractional coordinates put every atom within 0.02 Å of its measured place."], "notes_on_the_results": {"notes": ["Relaxed CdSiO₃: space group P2_1/c, 60 atoms in the primitive cell, 12.64 Å³ per atom, 4.95 g/cm³", "Neighbours: Cd1 has 7 O (6 at 2.28 to 2.38 and 1 at 2.89 Å). Cd2 and Cd3 have 6 O at 2.18 to 2.50 Å [CdO₆ octahedron, uneven bonds, angles 64 to 109°]. Si1, Si2 and Si3 have 4 O at 1.59 to 1.66 Å [SiO₄ tetrahedron, angles 102 to 122°]. O1, O2, O6 and O7 have 1 Si at 1.60 to 1.62 Å and 3 Cd at 2.25 to 2.50 Å. O3 and O4 have 1 Si at 1.59 to 1.60 Å and 2 Cd at 2.18 to 2.31 Å. O5 has 2 Si at 1.61 and 1.62 Å (148° apart) and 1 Cd at 2.89 Å. O8 and O9 have 2 Si at 1.64 to 1.66 Å (140 to 141° apart) and 1 Cd at 2.38 to 2.40 Å. The shortest Cd–Si distance is 3.04 Å, Si–Si 3.10 Å and Cd–Cd 3.43 Å.", "Formation energy: −2.388 eV per atom, from hcp Cd (space group P6_3/mmc), Si (space group Fd-3m) and O₂ molecules.", "Magnetism: no moments.", "r²SCAN had relaxed the crystal to 12.72 Å³ per atom.", "Band gap (r²SCANh): 4.23 eV, indirect, from a point near k = (0.44, 0, 0.28) to Γ. The least direct gap is 4.28 eV, at Γ. On this structure r²SCAN's gap is 3.36 eV, and its least direct gap is 3.41 eV. Here k is in the reciprocal axes of the conventional cell."]}, "run_times": {"this_calculation": ["The learned potential PET-MAD, first guess at the structure, which DFT may not use (60 atoms): 13 s on 4 vCPUs (Intel Xeon).", "r²SCAN single point, 3 runs (60 atoms): from 18 s (9 k-points) to 86 s (60 k-points) on 4 vCPUs, summing to 3.2 min.", "r²SCAN single point (60 atoms, 60 k-points): 22 s on 16 vCPUs (AMD EPYC).", "r²SCAN relaxation (60 atoms, 18 k-points, 5 steps): 58 s on 4 vCPUs (AMD EPYC).", "r²SCANh relaxation (60 atoms, 9 k-points, 6 steps): 62 s on 32 vCPUs (AMD EPYC).", "r²SCAN single point with band energies, 2 runs (60 atoms, 18 k-points): 20 s (bands at 21 k-points) and 43 s (bands at 60 k-points) on 16 vCPUs (AMD EPYC).", "r²SCANh single point with band energies (60 atoms, 8 k-points, bands at 1 k-point): 80 s on 32 vCPUs (Intel Xeon).", "Together these used 1.9 vCPU-hours."]}}